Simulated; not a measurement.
{"formula": "TiIrGa5", "space_group": "P4/mmm", "property": "plasma frequency and Fermi velocity", "method": {"name": "r²SCAN", "program": "The DFT code and BoltzTraP2 26.3.1", "known_error": "In our tests on 28 metals, its plasma frequencies missed the measured ones by 13% in the median and were mostly too high, most of all in the magnets Fe and FeSn, at 1.7 and 2.6 times the measured."}, "notes": ["BoltzTraP2 interpolated the bands from 1086 irreducible k-points. The sums over the Fermi surface are at 300 K, without spin–orbit coupling. The plasma frequency is Drude's, unscreened. All electrons are taken to have one mean free path λ, which isn't calculated. Correlations that make electrons heavier are left out."], "values": {"plasma_frequency_eV": 5.22, "rms_fermi_velocity_1e5_m_per_s": 6.73, "resistivity_times_mean_free_path_1e-16_ohm_m2": 12.5, "lowest_plasma_frequency_eV": 3.98, "highest_plasma_frequency_eV": 5.74, "resistivity_times_mean_free_path_along_best_axis_1e-16_ohm_m2": 10.4, "resistivity_times_mean_free_path_along_worst_axis_1e-16_ohm_m2": 21.2}, "structure": {"cell": {"a": 4.171, "c": 6.502}, "sites": [["Ti", "1a", 0, 0, 0], ["Ir", "1b", 0, 0, 0.5], ["Ga", "1c", 0.5, 0.5, 0], ["Ga", "4i", 0, 0.5, 0.2852]], "relaxed_in": "r²SCAN", "starting_structure": "a calculated one from the Alexandria database"}, "ground_state": {"method": "r²SCAN", "program": "dft", "energy_above_hull_meV_per_atom": 43, "magnetic_order": "none"}, "notes_on_the_results": {"notes": ["The plasma frequency is 5.74 eV in the ab plane and 3.98 along c, with a root mean square of 5.22. On their own k-mesh, these sums have 0.37 states per eV and atom at the Fermi level.", "The resistivity times λ is 10.4 × 10⁻¹⁶ Ω m² in the ab plane and 21.2 along c, with a harmonic mean of 12.5."]}, "run_times": {"this_property": ["r²SCAN single point with band energies, 2 runs (7 atoms, 384 k-points): 10 s (bands at 75 k-points) and 12 s (bands at 168 k-points) on 4 vCPUs (AMD EPYC).", "r²SCAN single point with band energies, 5 runs (7 atoms, 384 k-points): from 8 s (bands at 320 k-points) to 13 s (bands at 1,086 k-points) on 16 vCPUs (AMD EPYC), summing to 48 s.", "BoltzTraP2, band interpolation and Boltzmann transport, 4 runs (7 atoms, 5 bands): from 7 s (75 irreducible k-points) to 12 s (1,086 irreducible k-points) on 4 vCPUs (Intel Xeon), summing to 37 s.", "Together these used 17 vCPU-minutes."]}}